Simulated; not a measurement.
{"formula": "Pd2Ge", "space_group": "P-62m", "property": "magnetic order and moments", "units": {"net spin moment": "μB per formula unit"}, "notes": ["A ground state's magnetic order is among collinear orders.", "A ground state's net spin moment is of the spins alone.", "A hybrid's magnetic order is among a few collinear orders from r²SCAN's search.", "The starting structure is a calculated one from the Materials Project, with 9 atoms in the primitive cell.", "Each ground state has the lowest of a few collinear magnetic orders, which needn't be the real crystal's.", "A method without structure_from relaxed the crystal itself. Its time sums all of its runs on this crystal, with any search of magnetic orders. A method with structure_from starts from that ground state, whose runs its time leaves out, and so does one with relaxed_again_from, which then relaxes the crystal by its own method. Runs on elements and free atoms, which many crystals share, are mostly left out too. Machines differ, so like runs' times can differ severalfold. K-points are counted before symmetry."], "calculated": {"the local density approximation": [{"method": "LDA", "program": "our DFT code", "values": {"magnetic order": "none", "net spin moment": 0.0}, "vCPU_hours": 0.13, "longest_run": "Our DFT code, LDA relaxation (9 atoms, 396 k-points, 8 steps): 32 s on 4 vCPUs (Intel Xeon)"}], "GGAs": [{"method": "AM05", "program": "VASP 6.6.1", "values": {"magnetic order": "none", "net spin moment": 0.0}}, {"method": "BLYP", "program": "our DFT code", "values": {"magnetic order": "none", "net spin moment": 0.0}, "vCPU_hours": 0.12, "longest_run": "Our DFT code, BLYP relaxation (9 atoms, 396 k-points, 7 steps): 29 s on 4 vCPUs (Intel Xeon)"}, {"method": "PBE", "program": "VASP 6.6.1", "values": {"magnetic order": "none", "net spin moment": 0.0}}, {"method": "PBE", "program": "our DFT code", "values": {"magnetic order": "none", "net spin moment": 0.0}, "vCPU_hours": 0.21, "longest_run": "Our DFT code, PBE relaxation (9 atoms, 396 k-points, 8 steps): 34 s on 4 vCPUs (Intel Xeon)"}, {"method": "PBEsol", "program": "our DFT code", "values": {"magnetic order": "none", "net spin moment": 0.0}, "vCPU_hours": 0.13, "longest_run": "Our DFT code, PBEsol relaxation (9 atoms, 396 k-points, 9 steps): 32 s on 4 vCPUs (Intel Xeon)"}, {"method": "PBEsol", "program": "VASP 6.6.1", "values": {"magnetic order": "none", "net spin moment": 0.0}}, {"method": "revPBE", "program": "our DFT code", "values": {"magnetic order": "none", "net spin moment": 0.0}, "vCPU_hours": 0.23, "longest_run": "Our DFT code, revPBE relaxation (9 atoms, 396 k-points, 9 steps): 35 s on 4 vCPUs (Intel Xeon)"}, {"method": "RPBE", "program": "our DFT code", "values": {"magnetic order": "none", "net spin moment": 0.0}, "vCPU_hours": 0.24, "longest_run": "Our DFT code, RPBE relaxation (9 atoms, 396 k-points, 9 steps): 34 s on 4 vCPUs (Intel Xeon)"}], "GGAs with dispersion forces": [{"method": "BEEF-vdW", "program": "VASP 6.6.1", "values": {"magnetic order": "none", "net spin moment": 0.0}}, {"method": "optB86b-vdW", "program": "VASP 6.6.1", "values": {"magnetic order": "none", "net spin moment": 0.0}}, {"method": "optB88-vdW", "program": "VASP 6.6.1", "values": {"magnetic order": "none", "net spin moment": 0.0}}, {"method": "PBE+D3", "program": "our DFT code", "values": {"magnetic order": "none", "net spin moment": 0.0}, "vCPU_hours": 0.14, "longest_run": "Our DFT code, PBE+D3 relaxation (9 atoms, 396 k-points, 7 steps): 31 s on 4 vCPUs (Intel Xeon)"}, {"method": "rev-vdW-DF2", "program": "VASP 6.6.1", "values": {"magnetic order": "none", "net spin moment": 0.0}}, {"method": "revPBE+D3", "program": "our DFT code", "values": {"magnetic order": "none", "net spin moment": 0.0}, "vCPU_hours": 0.14, "longest_run": "Our DFT code, revPBE+D3 relaxation (9 atoms, 396 k-points, 7 steps): 27 s on 4 vCPUs (Intel Xeon)"}, {"method": "rVV10", "program": "VASP 6.6.1", "values": {"magnetic order": "none", "net spin moment": 0.0}}, {"method": "vdW-DF-cx", "program": "VASP 6.6.1", "values": {"magnetic order": "none", "net spin moment": 0.0}}, {"method": "vdW-DF2", "program": "VASP 6.6.1", "values": {"magnetic order": "none", "net spin moment": 0.0}}, {"method": "vdW-DF3-opt2", "program": "VASP 6.6.1", "values": {"magnetic order": "none", "net spin moment": 0.0}}], "meta-GGAs": [{"method": "LAK", "program": "VASP 6.6.1", "values": {"magnetic order": "none", "net spin moment": 0.0}}, {"method": "MS2", "program": "VASP 6.6.1", "values": {"magnetic order": "none", "net spin moment": 0.0}}, {"method": "OFR2", "program": "VASP 6.6.1", "values": {"magnetic order": "none", "net spin moment": 0.0}}, {"method": "revTPSS", "program": "VASP 6.6.1", "values": {"magnetic order": "none", "net spin moment": 0.0}}, {"method": "r²SCAN", "program": "our DFT code", "values": {"magnetic order": "none", "net spin moment": 0.0}, "vCPU_hours": 0.23, "longest_run": "Our DFT code, r²SCAN relaxation (9 atoms, 896 k-points, 4 steps): 39 s on 4 vCPUs (Intel Xeon 6975P-C)"}, {"method": "r²SCAN", "program": "VASP 6.6.1", "values": {"magnetic order": "none", "net spin moment": 0.0}}, {"method": "r²SCAN", "program": "ABINIT 10.8.3", "values": {"magnetic order": "none", "net spin moment": 0.0}}, {"method": "r²SCAN+D3", "program": "our DFT code", "values": {"magnetic order": "none", "net spin moment": 0.0}, "vCPU_hours": 0.18, "longest_run": "Our DFT code, r²SCAN+D3 relaxation (9 atoms, 396 k-points, 6 steps): 32 s on 4 vCPUs (Intel Xeon)"}, {"method": "r²SCAN+D4", "program": "our DFT code", "values": {"magnetic order": "none", "net spin moment": 0.0}, "vCPU_hours": 0.31, "longest_run": "Our DFT code, r²SCAN+D4 single point (9 atoms, 896 k-points): 32 s on 4 vCPUs (Intel Xeon)"}, {"method": "r²SCAN+rVV10", "program": "our DFT code", "values": {"magnetic order": "none", "net spin moment": 0.0}, "vCPU_hours": 0.29, "longest_run": "Our DFT code, r²SCAN+rVV10 single point with band energies (9 atoms, 396 k-points, bands at 158 k-points): 25 s on 16 vCPUs (AMD EPYC)"}, {"method": "r²SCAN-L", "program": "VASP 6.6.1", "values": {"magnetic order": "none", "net spin moment": 0.0}}, {"method": "SCAN", "program": "VASP 6.6.1", "values": {"magnetic order": "none", "net spin moment": 0.0}}], "hybrid functionals": [{"method": "B3LYP", "program": "our DFT code", "values": {"magnetic order": "none", "net spin moment": 0.0}, "vCPU_hours": 3.0, "longest_run": "Our DFT code, B3LYP relaxation (9 atoms, 112 k-points, 6 steps): 4.0 min on 16 vCPUs (AMD EPYC)"}, {"method": "HSE06", "program": "our DFT code", "values": {"magnetic order": "none", "net spin moment": 0.0}, "vCPU_hours": 3.0, "longest_run": "Our DFT code, HSE06 relaxation (9 atoms, 112 k-points, 6 steps): 4.9 min on 16 vCPUs (AMD EPYC)"}, {"method": "HSE06", "program": "VASP 6.6.1", "qualified_as": {"magnetic order": "with moments that are too faint to trust"}, "values": {"magnetic order": "ferromagnetic", "net spin moment": 0.25}}, {"method": "HSE06+D3", "program": "our DFT code", "values": {"magnetic order": "none", "net spin moment": 0.0}, "vCPU_hours": 2.0, "longest_run": "Our DFT code, HSE06+D3 relaxation (9 atoms, 112 k-points, 7 steps): 3.3 min on 16 vCPUs (AMD EPYC)"}, {"method": "HSEsol", "program": "our DFT code", "values": {"magnetic order": "none", "net spin moment": 0.0}, "vCPU_hours": 2.2, "longest_run": "Our DFT code, HSEsol relaxation (9 atoms, 112 k-points, 6 steps): 3.7 min on 16 vCPUs (Intel Xeon)"}, {"method": "PBE0", "program": "our DFT code", "values": {"magnetic order": "none", "net spin moment": 0.0}, "vCPU_hours": 3.6, "longest_run": "Our DFT code, PBE0 relaxation (9 atoms, 112 k-points, 5 steps): 4.3 min on 16 vCPUs (Intel Xeon)"}, {"method": "r²SCAN0", "program": "our DFT code", "values": {"magnetic order": "none", "net spin moment": 0.0}, "vCPU_hours": 3.8, "longest_run": "Our DFT code, r²SCAN0 single point (9 atoms, 112 k-points, spin-polarised): 4.5 min on 16 vCPUs (Intel Xeon)"}, {"method": "r²SCANh", "program": "our DFT code", "values": {"magnetic order": "none", "net spin moment": 0.0}, "vCPU_hours": 2.6, "longest_run": "Our DFT code, r²SCANh single point (9 atoms, 112 k-points, spin-polarised): 2.8 min on 16 vCPUs (AMD EPYC)"}]}}